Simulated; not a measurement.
{"formula": "RbCoNbSe3", "space_group": "P2_1/m", "property": "effective masses", "method": {"name": "r²SCAN without spin–orbit coupling or phonons, as the bare bands' conductivity masses, averaged over each edge's carriers at 300 K", "program": "The DFT code and BoltzTraP2 26.3.1", "known_error": "We have no test on magnets, whose masses depend strongly on the functional."}, "notes": ["A carrier's mass is the harmonic mean over directions.", "The distance to the next band is the least at one k-point, among the states within 0.1 eV of the edge.", "The moments are held in their order, which a real crystal may have lost at 300 K. Another order, even of nearly the same energy, can halve or double a heavy mass.", "Values are capped at 50 mₑ. A heavier mass is only rough, and the interpolation's noise can make it far too light.", "The remaining notes are on the crystal's structure and ground state.", "r²SCAN's large moments can open a gap in a chalcogenide or pnictide of Fe, Co or Ni that is really a metal, as FeSe is, though a real gap may also be over twice as wide.", "r²SCAN can choose the wrong magnetic order, or give one to a crystal that really has none.", "r²SCAN puts the magnetic metals Cr, Fe and Co too low in energy beside many of their compounds, so this crystal's energy above the hull may be too high."], "caution": "Some of these results are doubtful; see the notes after them.", "structure": {"cell": {"a": 9.01, "b": 3.708, "c": 9.861, "beta": 116.68}, "sites": [["Rb", "2e", 0.2455, 0.25, 0.2582], ["Co", "2e", 0.086, 0.25, 0.6079], ["Nb", "2e", 0.7042, 0.25, 0.1755], ["Se", "2e", 0.1115, 0.25, 0.8577], ["Se", "2e", 0.5281, 0.25, 0.8652], ["Se", "2e", 0.7834, 0.25, 0.4572]], "relaxed_in": "r²SCAN", "starting_structure": "a calculated one from the Alexandria database"}, "values": {"electron_mass_mₑ": 0.73, "electron_masses_by_direction_mₑ": {"along b": 0.25, "at 3° from c": 8.6, "at 3° from the normal to the bc plane": 38}, "electron_density_of_states_mass_mₑ": 1.8, "effective_density_of_conduction_states_at_300_K_per_cm3": 5.9e+19, "distance_to_the_next_conduction_band_of_its_spin_eV": 0.12, "hole_mass_mₑ": 2.7, "hole_masses_by_direction_mₑ": {"along b": 0.95, "along [101]": 14, "at 5° from [10−1]": "over 50"}, "hole_density_of_states_mass_mₑ": 5.3, "effective_density_of_valence_states_at_300_K_per_cm3": 3.1e+20, "distance_to_the_next_valence_band_of_its_spin_eV": 0.1}, "ground_state": {"method": "r²SCAN", "program": "dft", "energy_above_hull_meV_per_atom": 35, "magnetic_order": "antiferromagnetic"}, "notes_on_the_results": {"notes": ["Holes: 0.95 mₑ along b, 13.8 along [101] and 160 at 5° from [10−1], with a harmonic mean of 2.66. Their density-of-states mass, with all bands and valleys, is 5.34 mₑ. At the edge's own wavevector, the next band of its spin lies 0.17 eV lower. Among the states within 0.1 eV of the edge, that vertical distance falls to about 0.10 eV.", "The gap of these bands, 0.22 eV, is well under HSE06's, 1.05, but HSE06 can overstate the gaps of such compounds, so either may be the nearer.", "The real crystal may be a metal, without these band edges.", "The magnetic cell is twice as large as the crystal's primitive cell. That folds the bands, so the next band can be the same one, brought from another wavevector."]}, "run_times": {"this_property": ["r²SCAN single point with band energies, 7 runs (24 atoms, 160 k-points, spin-polarised): from 91 s (bands at 32 k-points) to 4.8 min (bands at 320 k-points) on 16 vCPUs (Intel Xeon), summing to 26 min.", "BoltzTraP2, band interpolation and Boltzmann transport (24 atoms, 14 bands, 662 irreducible k-points): 15 s on 4 vCPUs (AMD EPYC).", "Together these used 6.9 vCPU-hours."]}}